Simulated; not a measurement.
{"formula": "Ti5Mo4Pd", "space_group": "P4/mmm", "property": "Bader charges", "method": {"name": "r²SCAN, with Bader's analysis of the density", "program": "our DFT code", "known_error": "In our tests on over 100 crystals, our DFT code's and VASP's mean charges of an element differed by 0.01 e in the median, and by about 0.3 e at most, in perchlorates, where our DFT code's match a calculation with all the electrons."}, "notes": ["Sites are numbered by element in the order of the structure's list, and are given only where an element's atoms differ by 0.05 e or more.", "A Bader charge is not an oxidation state: in a salt it's usually smaller, and in an alloy it also counts how the atoms share the space.", "Our own script averages the atoms' charges, and gives any maximum of the density on a bond between two like atoms of a non-metal or metalloid to those atoms.", "Electrons between the atoms, as in an electride, count as an atom's unless the density has a maximum there."], "structure": {"cell": {"a": 3.16, "c": 15.698}, "sites": [["Ti", "1a", 0, 0, 0], ["Ti", "2g", 0, 0, 0.202], ["Ti", "2g", 0, 0, 0.396], ["Mo", "2h", 0.5, 0.5, 0.0986], ["Mo", "2h", 0.5, 0.5, 0.3011], ["Pd", "1d", 0.5, 0.5, 0.5]], "relaxed_in": "r²SCAN", "starting_structure": "a calculated one from the Alexandria database"}, "values": {"mean_charges_e": {"Ti": 1.14, "Mo": -1.09, "Pd": -1.33}, "charges_of_unlike_sites_e": {"Ti1": 1.06, "Ti2": 1.1, "Ti3": 1.21, "Mo1": -1.05, "Mo2": -1.12}, "mean_basin_volumes_Å3": {"Ti": 10.4, "Mo": 20.8, "Pd": 21.2}}, "ground_state": {"method": "r²SCAN", "program": "our DFT code", "energy_above_hull_meV_per_atom": 70, "magnetic_order": "none"}, "run_times": {"this_property": ["Our DFT code, r²SCAN single point with Bader charges (10 atoms, 576 k-points): 17 s on 4 vCPUs (AMD EPYC)."]}}